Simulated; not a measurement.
{"formula": "Li3LaBi2", "space_group": "P-3m1", "property": "dielectric response", "method": {"name": "r²SCAN perturbation theory, at 0 K", "program": "dft", "known_error": "In our tests against measurements, in r²SCAN, electronic permittivities of main-group and closed-shell compounds were typically 4% too high (65 crystals), and static ones from 20 to 40 were 16% off (20, mostly measured at room temperature)."}, "notes": ["In our tests on crystals that have gaps under 1.5 eV and no Pb or Bi, the electronic permittivity was up to 40% off.", "The indices and the reflectance, at normal incidence, hold well below the gap and above the vibrations, and the polarisability is by Clausius and Mossotti's relation. A single permittivity is a mean over directions, and the single index and the reflectance follow from the mean electronic permittivity. The principal indices are listed lowest first, and the birefringence is their spread.", "Tensors have x along a and y in the plane of a and b, and a Born tensor is that of the atom at its site's listed position, with a row for each direction of the field. An element's sites are numbered in the structure's order.", "The listed frequencies are harmonic, at Γ and transverse, with each degenerate set given once. Stability away from Γ wasn't calculated.", "The remaining notes are on the crystal's structure and ground state.", "Without spin–orbit coupling, the gap in r²SCAN of a compound of Pb, Bi or Po can be far wider than the real one, as it is in PbTe and Bi₂Te₃.", "With spin–orbit coupling a gap in r²SCAN is usually too narrow, so it needn't be nearer the real one than the gap without."], "caution": "Some of these results are doubtful; see the notes after them.", "structure": {"cell": {"a": 4.733, "c": 7.604}, "sites": [["Li", "1a", 0, 0, 0], ["Li", "2d", "1/3", "2/3", 0.1416], ["La", "1b", 0, 0, 0.5], ["Bi", "2d", "1/3", "2/3", 0.7563]], "relaxed_in": "r²SCAN", "starting_structure": "a measured one from the Crystallography Open Database"}, "values": {"static_permittivity": 28.7, "electronic_permittivity": 14.4, "ionic_permittivity": 14.4, "refractive_index": 3.79, "principal_refractive_indices": [3.789, 3.789, 3.805], "birefringence": 0.017, "reflectance_below_the_gap": 0.34, "electronic_polarisability_Å3_per_formula_unit": 28.8, "static_permittivity_tensor": [[27.8, 0, 0], [0, 27.8, 0], [0, 0, 30.7]], "electronic_permittivity_tensor": [[14.4, 0, 0], [0, 14.4, 0], [0, 0, 14.5]], "born_charges_e": [{"site": "Li1", "mean": 1.63, "tensor": [[1.54, 0, 0], [0, 1.54, 0], [0, 0, 1.82]]}, {"site": "Li2", "mean": 0.8, "tensor": [[0.67, 0, 0], [0, 0.67, 0], [0, 0, 1.08]]}, {"site": "La", "mean": 3.93, "tensor": [[4.35, 0, 0], [0, 4.35, 0], [0, 0, 3.08]]}, {"site": "Bi", "mean": -3.58, "tensor": [[-3.61, 0, 0], [0, -3.61, 0], [0, 0, -3.52]]}], "infrared_active_frequencies_cm-1": [88, 99, 178, 224, 283, 348], "permittivity_that_each_adds": [5.19, 4.46, 3.73, 0.28, 0.66, 0.03], "other_optical_frequencies_cm-1": [63, 86, 265, 331], "highest_polar_longitudinal_frequency_cm-1": 349}, "ground_state": {"method": "r²SCAN", "program": "dft", "energy_above_hull_meV_per_atom": 0, "magnetic_order": "none"}, "notes_on_the_results": {"notes": ["The k-mesh may be coarse for the vibrations. It wasn't refined further, since a small error in their forces would change the static permittivity by under 4%.", "The least direct gap is only 1.01 eV in r²SCAN, whose gaps are usually too narrow, and spin–orbit coupling is left out, so the electronic permittivity and the figures that follow from it may be far off.", "Of the 14.4 that the ions add to the mean permittivity, 5.19 comes from the vibration at 88 cm⁻¹ (kinetic energy 76% La and 23% Bi), 4.46 from that at 99 cm⁻¹ (65% La and 26% Bi) and 3.73 from that at 178 cm⁻¹ (97% Li). The polar vibrations' mean frequency, weighted by what each adds and taken over inverse squares, is 107 cm⁻¹.", "The lowest optical vibration's kinetic energy is 98% Bi, and the highest one's 99% Li.", "Spin–orbit coupling closes the gap in r²SCAN, so these values, which leave it out, may be far off.", "The structure's symmetry forbids piezoelectricity."]}, "run_times": {"this_property": ["r²SCAN DFPT Γ-point phonons, permittivity and Born charges with their ground state (6 atoms, 196 k-points, 2,025-point k-mesh for the density and further k-points of its own for the field's response): 4.7 min on 4 vCPUs (Intel Xeon Platinum 8488C)."]}}